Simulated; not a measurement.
{"formula": "Ti2TeS3", "space_group": "Pm", "property": "one free layer's structure and bands, and the energy to peel it off the crystal", "method": {"name": "r²SCAN+rVV10", "program": "dft", "known_error": "In our tests its exfoliation energies lay within the wide scatter of measurements for three crystals and 35% under the one measurement for a fourth, and of gapless layers only graphene has been compared, whose work function it put 0.3 eV too low."}, "notes": ["The layer is polar, so its work functions are for its lower face and then its upper one, by the heights in its structure.", "The layer's values leave out spin–orbit coupling.", "The shortest contact between the crystal's layers is Te–S.", "The layer was relaxed with about 14 Å of vacuum between its images, keeping its symmetry, and wasn't tested for distortions or unstable vibrations. Its cell is converged to about 0.3% by its stress, with any steps made between relaxations in fixed cells.", "The space group and the ground state are the bulk crystal's, as are the sizes of the errors in the later notes, though their warnings about the method hold for the layer too."], "caution": "Some of these results are doubtful; see the notes after them.", "values": {"exfoliation_energy_meV_per_Å2": 19.2, "exfoliation_energy_meV_per_atom": 67, "layer_band_gap_eV": 0.0, "layer_states_at_fermi_level_per_eV_per_atom": 0.24, "layer_band_overlap_eV": 0.25, "layer_work_function_eV": [5.47, 5.17], "layer_step_in_vacuum_level_eV": 0.29, "layer_magnetic_order": "none", "layer_thickness_between_outermost_nuclei_Å": 3.26, "layer_strain_when_freed_percent": 0.0, "layer_spacing_in_the_crystal_Å": 6.22, "shortest_contact_between_layers_Å": 3.62}, "structure": {"free_layer": {"layer_group_in_its_standard_setting": "pm11", "cell": {"a": 3.451, "b": 6.074, "gamma": 90.0}, "columns": ["element", "x", "y", "height_Å"], "atoms": [["Ti", 0.5, 0.599, -0.285], ["Ti", 0.0, 0.0781, -0.268], ["Te", 0.0, 0.4196, 1.631], ["S", 0.0, 0.7536, -1.631], ["S", 0.5, 0.261, -1.554], ["S", 0.5, 0.9232, 1.142]], "relaxed_in": "r²SCAN+rVV10"}, "bulk_crystal": {"cell": {"a": 6.074, "b": 3.451, "c": 6.22, "beta": 89.69}, "sites": [["Ti", "1a", 0, 0, 0], ["Ti", "1b", 0.4778, 0.5, 0.0045], ["Te", "1a", 0.6595, 0, 0.6991], ["S", "1a", 0.3215, 0, 0.2223], ["S", "1b", 0.1564, 0.5, 0.7723], ["S", "1b", 0.8163, 0.5, 0.2075]], "relaxed_in": "r²SCAN+rVV10", "starting_structure": "a calculated one from the Open Quantum Materials Database"}}, "ground_state": {"method": "r²SCAN+rVV10", "program": "dft", "energy_above_hull_meV_per_atom": 44, "magnetic_order": "none"}, "notes_on_the_results": {"notes": ["The layer's bands overlap only slightly, and the method makes gaps too narrow, so the real layer may have one."]}, "run_times": {"this_property": ["r²SCAN+rVV10 single point, 11 runs (6 atoms): from 12 s (144 k-points, spin-polarised, cell with vacuum) to 28 s (1,584 k-points) on 16 vCPUs (AMD EPYC), summing to 3.6 min.", "r²SCAN+rVV10 single point, 2 runs (6 atoms, 144 k-points, cell with vacuum): 24 to 27 s each on 4 vCPUs (AMD EPYC).", "r²SCAN+rVV10 relaxation in a fixed cell, 3 runs (6 atoms, 144 k-points, cell with vacuum): from 8 s (6 steps) to 14 s (5 steps) on 16 vCPUs (AMD EPYC), summing to 34 s.", "r²SCAN+rVV10 single point with band energies, 2 runs (6 atoms, 144 k-points, cell with vacuum): 10 s (bands at 37 k-points) and 14 s (bands at 182 k-points) on 16 vCPUs (AMD EPYC).", "Together these used 76 vCPU-minutes."]}}